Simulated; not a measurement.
{"formula": "K2Zr7Cl18", "space_group": "P-1", "property": "electric field gradients and quadrupole couplings", "method": {"name": "r²SCAN+rVV10", "program": "dft", "known_error": "In our tests on 74 crystals, none a known magnet or with a U, 83 quadrupole couplings lay typically 10% from the measured ones, but small ones can be far off, and in four salts with nearly degenerate d orbitals Fe's Mössbauer splittings were mostly 1.6 to 3 times too large."}, "notes": ["The gradients are for atoms at rest. Vzz is the tensor's principal value of largest size. A coupling is the size of eQVzz/h, for the isotope's tabulated quadrupole moment Q (Stone, IAEA, INDC(NDS)-0833, 2021). A site's number counts its element's sites in the structure's order.", "The gradients are those of the magnetic state, whose order, uneven filling of the orbitals or slight distortion can give a site a gradient or an asymmetry that the structure's symmetry forbids. Where it makes a site's atoms differ, the largest is given. An NQR line leaves out the hyperfine field of that order, which would split it.", "The remaining notes are on the crystal's structure and ground state.", "r²SCAN+rVV10 can choose the wrong magnetic order, or give one to a crystal that really has none."], "caution": "Some of these results are doubtful; see the notes after them.", "structure": {"cell": {"a": 9.363, "b": 9.396, "c": 10.128, "alpha": 91.31, "beta": 116.55, "gamma": 119.28}, "sites": [["K", "2i", 0.4401, 0.7137, 0.1676], ["Zr", "1a", 0, 0, 0], ["Zr", "2i", 0.0518, 0.3274, 0.6518], ["Zr", "2i", 0.0592, 0.4101, 0.3616], ["Zr", "2i", 0.3251, 0.7221, 0.6538], ["Cl", "2i", 0.0118, 0.5719, 0.1601], ["Cl", "2i", 0.1292, 0.1345, 0.8363], ["Cl", "2i", 0.1429, 0.2131, 0.5002], ["Cl", "2i", 0.1482, 0.2887, 0.1667], ["Cl", "2i", 0.28, 0.8501, 0.842], ["Cl", "2i", 0.2959, 0.9367, 0.5102], ["Cl", "2i", 0.2982, 0.009, 0.167], ["Cl", "2i", 0.4159, 0.5573, 0.8401], ["Cl", "2i", 0.4205, 0.6343, 0.4887]], "relaxed_in": "r²SCAN+rVV10", "starting_structure": "a calculated one from the Materials Project"}, "values": {"sites": {"K": {"Vzz_1e21_V_per_m2": -0.33, "asymmetry": 0.37, "isotope": "39K", "quadrupole_coupling_size_MHz": 0.488, "highest_NQR_line_MHz": 0.249}, "Zr1": {"Vzz_1e21_V_per_m2": -1.22, "asymmetry": 0.13, "isotope": "91Zr", "quadrupole_coupling_size_MHz": 5.18, "highest_NQR_line_MHz": 1.55}, "Zr2": {"Vzz_1e21_V_per_m2": -4.18, "asymmetry": 0.19, "isotope": "91Zr", "quadrupole_coupling_size_MHz": 17.8, "highest_NQR_line_MHz": 5.3}, "Zr3": {"Vzz_1e21_V_per_m2": 2.94, "asymmetry": 0.55, "isotope": "91Zr", "quadrupole_coupling_size_MHz": 12.5, "highest_NQR_line_MHz": 3.56}, "Zr4": {"Vzz_1e21_V_per_m2": -4.37, "asymmetry": 0.17, "isotope": "91Zr", "quadrupole_coupling_size_MHz": 18.6, "highest_NQR_line_MHz": 5.55}, "Cl1": {"Vzz_1e21_V_per_m2": -3.48, "asymmetry": 0.86, "Vzz_axis": "at 83° to its shortest bond (to Zr)", "isotope": "35Cl", "quadrupole_coupling_size_MHz": 6.88, "highest_NQR_line_MHz": 3.84}, "Cl2": {"Vzz_1e21_V_per_m2": 8.08, "asymmetry": 0.53, "Vzz_axis": "at 18° to its shortest bond (to Zr)", "isotope": "35Cl", "quadrupole_coupling_size_MHz": 16.0, "highest_NQR_line_MHz": 8.34}, "Cl3": {"Vzz_1e21_V_per_m2": -4.56, "asymmetry": 0.85, "Vzz_axis": "at 89° to its shortest bond (to Zr)", "isotope": "35Cl", "quadrupole_coupling_size_MHz": 9.0, "highest_NQR_line_MHz": 5.02}, "Cl4": {"Vzz_1e21_V_per_m2": 7.8, "asymmetry": 0.45, "Vzz_axis": "at 16° to its shortest bond (to Zr)", "isotope": "35Cl", "quadrupole_coupling_size_MHz": 15.4, "highest_NQR_line_MHz": 7.95}, "Cl5": {"Vzz_1e21_V_per_m2": -3.63, "asymmetry": 0.97, "Vzz_axis": "at 84° to its shortest bond (to Zr)", "isotope": "35Cl", "quadrupole_coupling_size_MHz": 7.18, "highest_NQR_line_MHz": 4.11}, "Cl6": {"Vzz_1e21_V_per_m2": -4.63, "asymmetry": 0.22, "Vzz_axis": "at 80° to its shortest bond (to Zr)", "isotope": "35Cl", "quadrupole_coupling_size_MHz": 9.15, "highest_NQR_line_MHz": 4.61}, "Cl7": {"Vzz_1e21_V_per_m2": 8.03, "asymmetry": 0.49, "Vzz_axis": "at 18° to its shortest bond (to Zr)", "isotope": "35Cl", "quadrupole_coupling_size_MHz": 15.9, "highest_NQR_line_MHz": 8.24}, "Cl8": {"Vzz_1e21_V_per_m2": -3.49, "asymmetry": 0.14, "Vzz_axis": "at 85° to its shortest bond (to Zr)", "isotope": "35Cl", "quadrupole_coupling_size_MHz": 6.89, "highest_NQR_line_MHz": 3.46}, "Cl9": {"Vzz_1e21_V_per_m2": -4.65, "asymmetry": 0.64, "Vzz_axis": "at 79° to its shortest bond (to Zr)", "isotope": "35Cl", "quadrupole_coupling_size_MHz": 9.2, "highest_NQR_line_MHz": 4.9}}}, "ground_state": {"method": "r²SCAN+rVV10", "program": "dft", "energy_above_hull_meV_per_atom": 34, "magnetic_order": "antiferromagnetic"}, "notes_on_the_results": {"notes": ["By Löwdin's projections, Cl2's p orbital along the axis of Vzz holds 1.73 electrons, and the two across it 1.86 each on average; Cl4's p orbital along the axis of Vzz holds 1.73 electrons, and the two across it 1.87 each on average; Cl7's p orbital along the axis of Vzz holds 1.73 electrons, and the two across it 1.86 each on average. These counts move charge from anions to cations, so they compare only between sites with like neighbours, and to about 0.03 electron. In our tests an imbalance of under 0.2 electron followed the gradient poorly.", "Where the asymmetry is near 1, Vzz's sign and axis say little.", "The remaining notes are on the crystal's structure and ground state.", "The crystal's relaxation began in space group R-3 with 27 atoms in the primitive cell, and didn't keep that symmetry.", "Against the structure on which the magnetic orders were first compared, the lowest one's relaxation strains the crystal by up to 1.5% and shifts atoms by up to 0.19 Å.", "Where a spin is spread over several atoms, as here, the gap in r²SCAN+rVV10 was typically about half of HSE06's in our tests."]}, "run_times": {"this_property": ["r²SCAN+rVV10 single point with electric field gradients (27 atoms, 4×4×4 k-mesh, spin-polarised): 6.8 min on 16 vCPUs (Intel Xeon).", "r²SCAN+rVV10 single point (27 atoms, 4×4×4 k-mesh, spin-polarised): 9.5 min on 16 vCPUs (Intel Xeon).", "Together these used 4.4 vCPU-hours."]}}